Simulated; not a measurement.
{"formula": "NaBNH5", "space_group": "Pbca", "property": "lattice thermal conductivity", "of": {"temperature_K": 300}, "method": {"name": "the phonons' Boltzmann equation with three-phonon, four-phonon and isotope scattering, and wave-like tunnelling between branches, on forces from r²SCAN+rVV10", "program": "The DFT code, phono3py 4.13 and FourPhonon 1.3, with our own scripts for the force constants", "known_error": "In our tests near 300 K, some in PBEsol, crystals that were too anharmonic for this method or had imaginary modes came out at 0.3 to 4 times the measured value."}, "notes": ["Wavevectors q are in the reciprocal axes of the conventional cell.", "The remaining notes are on the crystal's structure and ground state.", "The gap in r²SCAN+rVV10 is typically 20 to 30% too narrow, by our tests."], "caution": "Some of these results are doubtful; see the notes after them.", "values": {"conductivity_W_per_m_K": null}, "structure": {"cell": {"a": 5.531, "b": 7.218, "c": 14.15}, "sites": [["Na", "8c", 0.0791, 0.0403, 0.1679], ["B", "8c", 0.053, 0.5914, 0.8577], ["N", "8c", 0.236, 0.0756, 0.9275], ["H", "8c", 0.006, 0.5648, 0.1701], ["H", "8c", 0.116, 0.6832, 0.788], ["H", "8c", 0.1345, 0.1658, 0.6106], ["H", "8c", 0.1819, 0.2013, 0.9518], ["H", "8c", 0.22, 0.5013, 0.9859]], "relaxed_in": "r²SCAN+rVV10", "starting_structure": "a measured one from the Crystallography Open Database"}, "ground_state": {"method": "r²SCAN+rVV10", "program": "dft", "energy_above_hull_meV_per_atom": 36, "magnetic_order": "none"}, "notes_on_the_results": {"notes": ["The conductivity isn't settled, since the calculation gives its phonons a mean width of 28.5% of their frequencies, counting none as over 100%, which is too wide for the method, whose limit is 8%. That width may be the method's error, since the crystal has stiff bonds, with phonons up to 3540 cm⁻¹, and where such bonds swing, as in a molecular ion, this method can overstate four-phonon scattering. Without four-phonon scattering, whose calculated rates are unsure once they are so high, the mean width would be 5.4%. The fitted force constants give no imaginary phonon.", "Much of the heat would pass by tunnelling between modes, which this method overestimates in a crystal of weakly bound layers, chains or molecules. The solution itself came to 1.79 W/(m K), as a mean over directions. That and the figures below may be far off, and count as no values. In our tests, crystals that were too anharmonic mostly came out at 0.4 to 0.9 times their measured conductivities, but CuI at 4 times. The force constants were fitted to the forces in 36 randomly displaced supercells, with Born charges found by perturbation theory with r²SCAN.", "By direction, the solution came to 1.23 W/(m K) along a, 2.28 along b and 1.85 along c. The lowest isn't settled, since much of it is tunnelling between modes, which this method overestimates across weakly bound layers or chains.", "The heat capacity is 2.02 MJ/(m³ K). In displacements as large as classical thermal motion's, the cubic forces are 17% of the harmonic ones. The strongest bonds set that figure, which says little of a loosely held atom. Over all the modes, most of which carry little heat, the phonons' widths are on average 28.5% of their frequencies, and would be 5.4% without four-phonon scattering. Four-phonon collisions make 45% of the scattering of those that carry the heat.", "Half of the heat is carried by phonons below 44 cm⁻¹, and nine tenths below 92, in a spectrum that reaches 3540 and whose widest gap runs from 2314 to 3468. Half is carried by free paths of over 4.6 nm, in modes that hold 0.97% of the heat capacity. Half is carried by phonons that are faster than 2.2 km/s, and half by those that live longer than 1.7 ps. These medians follow whichever modes still carry the heat, so more scattering can raise them.", "By frequency, in steps of 20 cm⁻¹ from zero, the shares of the heat are 8, 34, 26, 16, 7, 2, 1 and 2%, with 4% above 160. By branch, counted from the lowest at each wavevector, the first 6 carry 24, 24, 5, 5, 8 and 2%, and the other 186 together 32%.", "These are the 8 modes with the largest shares of the heat on this mesh of 75 wavevectors, each with its number of equivalent wavevectors, its frequency, speed and lifetime, and their joint share: branch 2 at q = (0, 1/5, 0), ×2, 22 cm⁻¹, 2.3 km/s, 9.6 ps, 5.4%; branch 2 at q = (1/5, 1/5, 1/3), ×8, 45 cm⁻¹, 2.6 km/s, 1.9 ps, 4.4%; branch 1 at q = (0, 1/5, 0), ×2, 17 cm⁻¹, 1.7 km/s, 14 ps, 4.2%; branch 5 at q = (0, 0, 1/3), ×2, 38 cm⁻¹, 3.6 km/s, 3.7 ps, 4.2%; branch 2 at q = (0, 1/5, 1/3), ×4, 32 cm⁻¹, 2.5 km/s, 3.5 ps, 4.0%; branch 1 at q = (0, 0, 1/3), ×2, 18 cm⁻¹, 2.1 km/s, 8.7 ps, 3.4%; branch 7 at q = (0, 1/5, 1/3), ×4, 54 cm⁻¹, 3.1 km/s, 2.1 ps, 3.4%; branch 1 at q = (1/5, 1/5, 1/3), ×8, 40 cm⁻¹, 1.9 km/s, 2.3 ps, 3.2%. The modes nearest Γ also stand for the longer waves that the mesh misses, so their shares, and those of the lowest frequencies, depend on the mesh. The four-phonon rates are sampled at random, so the lifetime and share of a mode that is scattered mostly that way can be far off.", "It would be 24% higher without four-phonon scattering, the same with one isotope of each element, and the same by relaxation times, which treat every collision as resisting the flow. Tunnelling between modes gives 82% of it, or 1.5 W/(m K), which is left out of the shares of the heat above. Our own correction for the longest sound waves, which phono3py's mesh samples poorly, gives 4% of the conductivity. In grains of 100 nm, whose walls scatter every phonon, it is 1.77 W/(m K), or 99% as much. That includes 1.5 W/(m K) of tunnelling, which was calculated again with the walls' scattering added to the modes' widths. Of the heat in those grains, tunnelling aside, half is carried below 45 cm⁻¹ and nine tenths below 95, and the lowest three branches carry 51%. Tunnelling isn't calculated again for the mean values without four-phonon scattering and with one isotope of each element, but is held at 1.5 W/(m K).", "By the fitted force constants, the lowest optical mode at Γ is 36 cm⁻¹, with 59% of its kinetic energy on Na, 19% on N and 14% on B; and the lowest mode of the waves that double the cell, at q = (0, 0, 1/2), is 26 cm⁻¹, moving the atoms mostly along b, with 49% of its kinetic energy on Na, 23% on N and 19% on B. Under 40 cm⁻¹ the fit can be off by tens of cm⁻¹, and can hide a weak instability. A mode can be low because its atoms are heavy, so these shares needn't show which atom is held most loosely.", "At 300 K its phonons are strongly damped. Heat then also shifts their frequencies, which is left out, and can change the value by a third or more. The widths and the four-phonon share may be too high, and the conductivity too low, since the crystal has stiff bonds, with phonons up to 3540 cm⁻¹, and where such bonds swing, as in a molecular ion, this method can overstate four-phonon scattering. Hydrogen's zero-point motion is large, and its effect on the force constants is left out. In our test, r²SCAN gave LiH 1.5 times its measured conductivity, and NaH 3 times a pressed pellet's.", "In its harmonic spectrum, by frozen waves, a mode at Γ or on the zone's boundary is too soft, beside the calculation's noise, to be sure of its frequency or that it's real.", "The remaining notes are on the crystal's structure and ground state.", "Its volume ends 7% smaller than in the measured structure from which it began. The calculation leaves out thermal and zero-point expansion."]}, "run_times": {"this_property": ["Drawing of randomly displaced supercells: 9 s on 4 vCPUs (Intel Xeon).", "r²SCAN+rVV10 single point, 40 runs: from 7 s (192 atoms, 2 k-points) to 36 s (320 atoms, 6 k-points) on 16 vCPUs (AMD EPYC), summing to 10 min.", "r²SCAN DFPT permittivity and Born charges with their ground state (64 atoms, 16 k-points, further k-points of its own for the field's response): 25 s on 16 vCPUs (AMD EPYC).", "phono3py and FourPhonon, phonon Boltzmann transport with three-phonon scattering and randomly sampled four-phonon processes, after a fit of force constants to given forces (64 atoms, 75 three-phonon q-points): 16 min on 16 vCPUs (AMD EPYC).", "Together these used 7.2 vCPU-hours."]}}